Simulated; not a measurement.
{"formula": "LiMgAlH6", "space_group": "P321", "property": "electronic permittivity and Born charges", "method": {"name": "HSE06 perturbation theory, with the ions held, on the structure from r²SCAN", "program": "dft", "known_error": "In our tests of HSE06 on 19 crystals without moments, the electronic permittivity was typically 2% from the measured one, and at worst 35% too low."}, "notes": ["The indices and the reflectance, at normal incidence, hold well below the gap and above the vibrations, and the polarisability is by Clausius and Mossotti's relation. A single permittivity is a mean over directions, and the single index and the reflectance follow from the mean electronic permittivity. The principal indices are listed lowest first, and the birefringence is their spread.", "Tensors have x along a and y in the plane of a and b, and a Born tensor is that of the atom at its site's listed position, with a row for each direction of the field. An element's sites are numbered in the structure's order.", "The structure's stability wasn't tested in HSE06.", "The remaining notes are on the crystal's structure and ground state.", "The gap in r²SCAN is typically 20 to 30% too narrow, by our tests."], "structure": {"cell": {"a": 7.949, "c": 4.348}, "sites": [["Li", "3e", 0.2955, 0, 0], ["Mg", "3f", 0.6374, 0, 0.5], ["Al", "1b", 0, 0, 0.5], ["Al", "2d", "1/3", "2/3", 0.0034], ["H", "6g", 0.0941, 0.8852, 0.2812], ["H", "6g", 0.127, 0.5461, 0.2294], ["H", "6g", 0.2222, 0.7625, 0.7789]], "relaxed_in": "r²SCAN", "starting_structure": "a calculated one from the Materials Project"}, "values": {"electronic_permittivity": 3.77, "refractive_index": 1.94, "principal_refractive_indices": [1.918, 1.953, 1.953], "birefringence": 0.036, "reflectance_below_the_gap": 0.102, "electronic_polarisability_Å3_per_formula_unit": 9.09, "electronic_permittivity_tensor": [[3.81, 0, 0], [0, 3.81, 0], [0, 0, 3.68]], "born_charges_e": [{"site": "Li", "mean": 1.04, "tensor": [[1.1, 0, 0], [0, 1.08, -0.03], [0, -0.1, 0.95]]}, {"site": "Mg", "mean": 2.06, "tensor": [[2.02, 0, 0], [0, 2.09, -0.05], [0, -0.19, 2.05]]}, {"site": "Al1", "mean": 2.21, "tensor": [[2.35, 0, 0], [0, 2.35, 0], [0, 0, 1.91]]}, {"site": "Al2", "mean": 2.33, "tensor": [[2.36, 0.02, 0], [-0.02, 2.36, 0], [0, 0, 2.26]]}, {"site": "H1", "mean": -0.88, "tensor": [[-0.91, 0.17, 0.18], [0.17, -0.94, 0], [0.2, -0.04, -0.78]]}, {"site": "H2", "mean": -0.91, "tensor": [[-1.03, -0.11, 0.3], [-0.1, -0.81, 0.02], [0.28, 0, -0.9]]}, {"site": "H3", "mean": -0.9, "tensor": [[-1.03, 0.05, -0.29], [0.07, -0.79, -0.02], [-0.3, -0.02, -0.89]]}]}, "ground_state": {"method": "r²SCAN", "program": "dft", "energy_above_hull_meV_per_atom": 0, "magnetic_order": "none"}, "run_times": {"this_property": ["HSE06 single point (27 atoms, 16 k-points): 11 s on 16 vCPUs (AMD EPYC).", "HSE06 DFPT permittivity and Born charges with their ground state (27 atoms, 16 k-points, further k-points of its own for the field's response): 29 s on 16 vCPUs (AMD EPYC).", "Together these used 11 vCPU-minutes."]}}